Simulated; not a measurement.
{"reaction": "[In(C₃H₄N₂)(H₂O)₅]³⁺ + C₃H₄N₂ ⇌ [In(C₃H₄N₂)₂(H₂O)₄]³⁺ + H₂O", "what": "Binding of C₃H₄N₂, to give In(III) with 2 × imidazole, at a net charge of +3", "ligand": {"name": "imidazole", "as_a_neutral_molecule": "C₃H₄N₂", "SMILES_without_its_movable_protons,_and_with_its_donors_numbered": "c1c[n-:1]c[n:2]1"}, "about": "An equilibrium in water at 25 °C and infinite dilution, of the sort that decides what wet etches, cleans and polishes dissolve and keep in solution. A complex here has one central atom, and is given in its lowest form found, with whatever number of bound waters that has. Ions and ligands are crossed to fill series, so many of these species would really precipitate, polymerise or react further, or form too slowly to be seen, and none of that is considered.", "series": ["Binding of C₃H₄N₂, to give M(III) with 2 × imidazole, at a net charge of +3", "Binding of L, with a charge of 0, to give In(III) with 2 × L, at a net charge of +3", "Binding of C₃H₄N₂, to give In(III) with n × imidazole, at a net charge of +3"], "method": {"solvent": "There are two models of the water, both inside a continuum. The fuller one gives each solute 12 explicit outer waters, beyond any that are bound to its centre. The other has no outer waters. The continuum has no hydrogen bonds, and hydrates small or highly charged ions too weakly, so without outer waters a reaction that neutralises charge is often too favourable by many powers of ten.", "structures": "The learned potential OrbMol-v2, with a cheap continuum and corrections from DFT, searched the number of bound waters, the donors, the protons' places, the shape and the conformation. The lowest forms were then relaxed in B3LYP-D4 by PySCF, in C-PCM water with SMD's radii, with def2-SVP on H to F, def2-TZVP on heavier atoms (less the main groups' f functions), and diffuse functions on N, chalcogens and halogens. They were ranked by their free energy in ωB97M-V, the main method, less 8 kJ/mol for each bound water, which is our estimate of its gain from outer waters. The lowest was given outer waters, as were any close second and any likely form with one or two more bound waters, which may last only among outer ones. The lowest of those was then taken, by that method and the potential's vibrations, or by DFT's own where those were in doubt. It's used in every method. The model with no outer waters uses the form from which that cluster was begun, which needn't be its own lowest. Except under its clusters, a species is described below as it is with no outer waters.", "outer_waters": "The learned potential searched about 250 arrangements of the outer waters on that form, and B3LYP-D4 relaxed the whole of the likeliest cluster in which the solute keeps its protons and ligands. Its vibrations are from one-sided differences of DFT's forces, less the potential's estimate of their anharmonic error. A solute X has the chemical potential of X(H₂O)₁₂, less that of (H₂O)₁₂ at a twelfth of the liquid's concentration. One minimum so stands for the liquid's many arrangements. Bound waters may come off as it relaxes, which leaves more than 12 outer ones, and those further ones are subtracted at water's own chemical potential. The solute's conformation isn't searched again among the waters, so it may keep an inner hydrogen bond that they would really open. A free ligand, or an ion with only water's ligands, usually has the mean of two or three independent searches. Any CCSD(T) value with outer waters is ωB97M-V's, plus what CCSD(T) changes in the reaction without them, in which each proton is for this counted as H₃O⁺ less H₂O. There is none if a species has another form among the waters.", "free_energies": "All methods share the terms for nuclear motion: a rigid rotor with B3LYP-D4's unscaled harmonic vibrations, from differences of its forces, with Grimme's free-rotor entropy for modes under about 100 cm⁻¹. Small imaginary wavenumbers, which waters' nearly free turns often give, count as real. The terms include the spin's multiplicity and the symmetry number, which for a complex and its clusters is that of its donors on the nearest ideal polyhedron, halved if it's chiral and its ligand isn't. A linear complex has the whole molecule's, if that is larger. Other forms, conformers and orbital degeneracy aren't counted. Solutes are at 1 mol/L, and water is the pure liquid.", "energies": "Final energies are single points by PySCF, in the def2-TZVPD basis with density fitting, in SMD's continuum of water at 25 °C, with SMD18's radii for Br and I and at least 2 Å for each metal. Elements past Kr have def2's scalar-relativistic core potentials, and there is no other relativity, no spin–orbit coupling and no counterpoise correction. The second continuum is C-PCM, with 1.2 times the van der Waals radii (1.32 Å for H, and at least 2.4 Å for metals) and no surface tensions. The values in a vacuum are on the same structures. There most ions with two or more negative charges don't bind their last electrons, which only the basis holds in.", "water": "With outer waters, a water molecule's chemical potential is the step from (H₂O)₁₂ to (H₂O)₁₃, by the means of about 16 searches of each. Without them, it's that of one molecule in the continuum, at 55.34 mol/L.", "properties": "Charges, spins and Wiberg's bond orders are of ωB97M-V's orbitals in SMD, in intrinsic atomic orbitals that are built on the free atoms' Hartree–Fock orbitals. The frontier levels are that calculation's too, where the lowest empty one is often a diffuse state, and the dipole is about the centre of mass.", "tests": "Of 464 species that were searched again with twice the starts, 13 came out over 14 kJ/mol lower with outer waters, which is 2.5 powers of ten in a constant, and 13 as much higher. The largest fall was 25 kJ/mol. Of 925 searches of outer waters on ions that had several, 1 ended over 25 kJ/mol above their middle one, or the lower of two. Such a stray is left out, but wouldn't be noticed in a complex with a ligand, which nearly always has only one. In 189 reactions with no outer waters, ωB97M-V/def2-QZVPPD was 2.9 kJ/mol from the main method on average (4.2% of their free energies' mean size). In 189 reactions with no outer waters, ωB97M-V by Psi4 was 0.9 kJ/mol from the main method on average (1.3% of their free energies' mean size).", "runs": "The runs below include those on rival forms, whose warnings needn't apply to the forms that are used."}, "results": [{"model": "with 12 outer waters", "equation": "[In(C₃H₄N₂)(H₂O)₅]³⁺ + C₃H₄N₂ ⇌ [In(C₃H₄N₂)₂(H₂O)₄]³⁺ + H₂O", "known_error": "Against 553 binding constants that were measured, or follow from measured constants, ωB97M-V's values with 12 outer waters were 2.5 powers of ten off on average (50% of their mean size), with a mean error of +1.8. The other methods' average misses were: PBE0-D3(BJ) 3.3, r²SCAN-D4 2.9, CCSD(T) 2.5 (on 131). Between like-charged cases that differ only in the ion or the ligand, the 2741 changes were off by 67% of their measured mean size, and 92% of the 1754 of a power of ten or more had the right sign. Within one oxidation state, the 2708 changes were off by 67% of their measured mean size, and 92% of the 1736 of a power of ten or more had the right sign. The check of ωB97M-V, whose marks were 2 powers of ten, 50% and 85%, was missed. For the 270 with a ligand that we class, like this one, as binding by one donor, the mean error was +0.3, with a standard deviation of 1.9. For the 17 with this ion, the mean error was +0.4, with a standard deviation of 2.4. For the 24 with this ligand, the mean error was +1.0, with a standard deviation of 1.2. Too few have this case's charges to give an error for those.", "scatter": "Independent searches of one solute's outer waters scatter by about 6 kJ/mol, which here is a standard deviation of about 1.5 in the value.", "log₁₀ K of binding": {"ωB97M-V": 4.1, "PBE0-D3(BJ)": 4.2, "r²SCAN-D4": 3.0}, "agreement": "The 3 methods agree in sign, and span 1.2, or 29% of ωB97M-V's value. They share the structures and the model of the water, whose errors aren't in that spread."}, {"model": "with no outer waters", "equation": "[In(C₃H₄N₂)(H₂O)₅]³⁺ + C₃H₄N₂ ⇌ [In(C₃H₄N₂)₂(H₂O)₄]³⁺ + H₂O", "known_error": "Against 553 binding constants that were measured, or follow from measured constants, ωB97M-V's values with no outer waters were 9.3 powers of ten off on average (185% of their mean size), with a mean error of +9.3. The other methods' average misses were: PBE0-D3(BJ) 10.0, r²SCAN-D4 10.1, LC-ωPBE-D3(BJ) 10.4, CCSD(T) 9.1 (on 188). Between like-charged cases that differ only in the ion or the ligand, the 2741 changes were off by 121% of their measured mean size, and 93% of the 1754 of a power of ten or more had the right sign. Within one oxidation state, the 2708 changes were off by 120% of their measured mean size, and 93% of the 1736 of a power of ten or more had the right sign. The check of ωB97M-V, whose marks were 2 powers of ten, 50% and 85%, was missed. For the 270 with a ligand that we class, like this one, as binding by one donor, the mean error was +6.9, with a standard deviation of 5.1. For the 17 with this ion, the mean error was +11.2, with a standard deviation of 5.1. For the 24 with this ligand, the mean error was +1.2, with a standard deviation of 1.1. Too few have this case's charges to give an error for those.", "log₁₀ K of binding": {"ωB97M-V": 4.5, "PBE0-D3(BJ)": 5.0, "r²SCAN-D4": 4.3, "LC-ωPBE-D3(BJ)": 5.8}, "agreement": "The 4 methods agree in sign, and span 1.5, or 33% of ωB97M-V's value. They share the structures and the model of the water, whose errors aren't in that spread.", "in_another_continuum": {"ωB97M-V in C-PCM": 6.5}}], "free_energy's_parts_kJ_per_mol": {"ωB97M-V energy in a vacuum": -236.8, "ωB97M-V SMD solvation": 181.4, "B3LYP-D4 nuclear motion, with spin and symmetry": 29.7, "total with no outer waters": -25.7, "ωB97M-V change to the model with outer waters": 2.2, "total with 12 outer waters": -23.5}, "species": [{"species": "[In(C₃H₄N₂)(H₂O)₅]³⁺", "spin": "singlet", "coordination_number": 6, "shape": "octahedral", "opposite_each_other": ["H₂O and H₂O", "H₂O and H₂O", "H₂O and ring N of C₃H₄N₂"], "bonds_to_the_centre": [{"donor": "ring N of C₃H₄N₂", "B3LYP-D4_lengths_Å": [2.156], "ωB97M-V_bond_orders": [0.45]}, {"donor": "H₂O", "B3LYP-D4_lengths_Å": [2.217, 2.219, 2.221, 2.222, 2.222], "ωB97M-V_bond_orders": [0.31, 0.31, 0.31, 0.31, 0.31]}], "ωB97M-V_charges_e": {"In": 1.7, "C₃H₄N₂": 0.33, "H₂O, on average": 0.19}, "the_ligands'_movable_protons_are_on": {"ring N": 1}, "most_positive_proton": {"on": "O", "ωB97M-V_charge_e": 0.447, "B3LYP-D4_bond_length_Å": 0.974}, "ωB97M-V_levels_eV": {"highest filled": -9.689, "lowest empty": -0.106}, "ωB97M-V_dipole_D": 8.81, "ωB97M-V_SMD_solvation_energy_kJ_per_mol": -1784.7, "B3LYP-D4_zero_point_energy_kJ_per_mol": 517.3, "symmetry_number": 4, "searched": {"relaxations by the learned potential": 528, "constitutions ranked by DFT": 18, "forms that DFT began to relax": 11}, "other_forms": [{"form": "[In(C₃H₄N₂)(H₂O)₆]³⁺", "spin": "singlet", "shape": "pentagonal bipyramidal", "donors": {"ring N of C₃H₄N₂": 1, "H₂O": 6}, "the_ligands'_movable_protons_are_on": {"ring N": 1}, "free_energy_above_it_with_no_outer_waters_kJ_per_mol": {"ωB97M-V": 17.0, "PBE0-D3(BJ)": 22.9, "r²SCAN-D4": 14.4, "LC-ωPBE-D3(BJ)": 25.0}}, {"form": "[In(C₃H₄N₂)(H₂O)₇]³⁺", "spin": "singlet", "shape": "dodecahedral", "donors": {"ring N of C₃H₄N₂": 1, "H₂O": 7}, "the_ligands'_movable_protons_are_on": {"ring N": 1}, "free_energy_above_it_with_no_outer_waters_kJ_per_mol": {"ωB97M-V": 33.3, "PBE0-D3(BJ)": 45.5, "r²SCAN-D4": 29.0, "LC-ωPBE-D3(BJ)": 49.1}}], "forms_compared_with_outer_waters": {"about": "Each is from its own search, and as DFT left it. Their free energies are by ωB97M-V and the learned potential's vibrations, and are unsure by about 10 kJ/mol. ", "forms": [{"form": "[In(C₃H₄N₂)(H₂O)₅]³⁺", "spin": "singlet", "shape": "octahedral", "donors": {"ring N of C₃H₄N₂": 1, "H₂O": 5}, "the_ligands'_movable_protons_are_on": {"ring N": 1}, "free_energy_kJ_per_mol": 0}, {"form": "[In(C₃H₄N₂)(H₂O)₆]³⁺", "spin": "singlet", "shape": "capped trigonal prismatic", "donors": {"ring N of C₃H₄N₂": 1, "H₂O": 6}, "the_ligands'_movable_protons_are_on": {"ring N": 1}, "free_energy_kJ_per_mol": 25}]}, "its_clusters_with_outer_waters": [{"hydrogen_bonds_given_to_the_outer_waters": 11, "hydrogen_bonds_taken_from_them": 2, "ωB97M-V_charge_on_them_e": 0.87, "B3LYP-D4_bonds_to_the_centre_Å": {"ring N of C₃H₄N₂": [2.189], "H₂O": [2.196, 2.207, 2.213, 2.219, 2.231]}, "ωB97M-V_chemical_potential_less_that_with_no_outer_waters_kJ_per_mol": -66.0}]}, {"species": "C₃H₄N₂", "spin": "singlet", "the_ligands'_movable_protons_are_on": {"ring N": 1}, "most_positive_proton": {"on": "N", "ωB97M-V_charge_e": 0.364, "B3LYP-D4_bond_length_Å": 1.018}, "ωB97M-V_most_negative_donor's_charge_e": -0.49, "ωB97M-V_levels_eV": {"highest filled": -8.855, "lowest empty": 1.302}, "ωB97M-V_dipole_D": 5.42, "ωB97M-V_SMD_solvation_energy_kJ_per_mol": -39.2, "B3LYP-D4_zero_point_energy_kJ_per_mol": 186.9, "symmetry_number": 1, "searched": {"relaxations by the learned potential": 132, "constitutions ranked by DFT": 1, "forms that DFT began to relax": 1}, "its_clusters_with_outer_waters": [{"hydrogen_bonds_given_to_the_outer_waters": 1, "hydrogen_bonds_taken_from_them": 1, "ωB97M-V_charge_on_them_e": -0.06, "ωB97M-V_chemical_potential_less_that_with_no_outer_waters_kJ_per_mol": 12.3}, {"hydrogen_bonds_given_to_the_outer_waters": 1, "hydrogen_bonds_taken_from_them": 2, "ωB97M-V_charge_on_them_e": -0.07, "ωB97M-V_chemical_potential_less_that_with_no_outer_waters_kJ_per_mol": 14.3}, {"hydrogen_bonds_given_to_the_outer_waters": 1, "hydrogen_bonds_taken_from_them": 2, "ωB97M-V_charge_on_them_e": -0.08, "ωB97M-V_chemical_potential_less_that_with_no_outer_waters_kJ_per_mol": 11.4}]}, {"species": "[In(C₃H₄N₂)₂(H₂O)₄]³⁺", "spin": "singlet", "coordination_number": 6, "shape": "octahedral", "opposite_each_other": ["H₂O and H₂O", "H₂O and H₂O", "ring N of C₃H₄N₂ and ring N of C₃H₄N₂"], "bonds_to_the_centre": [{"donor": "ring N of C₃H₄N₂", "B3LYP-D4_lengths_Å": [2.164, 2.165], "ωB97M-V_bond_orders": [0.45, 0.45]}, {"donor": "H₂O", "B3LYP-D4_lengths_Å": [2.253, 2.258, 2.259, 2.26], "ωB97M-V_bond_orders": [0.29, 0.29, 0.28, 0.29]}], "ωB97M-V_charges_e": {"In": 1.62, "C₃H₄N₂, on average": 0.33, "H₂O, on average": 0.18}, "the_ligands'_movable_protons_are_on": {"ring N": 2}, "most_positive_proton": {"on": "O", "ωB97M-V_charge_e": 0.443, "B3LYP-D4_bond_length_Å": 0.973}, "ωB97M-V_levels_eV": {"highest filled": -9.671, "lowest empty": 0.139}, "ωB97M-V_dipole_D": 3.18, "ωB97M-V_SMD_solvation_energy_kJ_per_mol": -1611.7, "B3LYP-D4_zero_point_energy_kJ_per_mol": 648.5, "symmetry_number": 8, "searched": {"relaxations by the learned potential": 660, "constitutions ranked by DFT": 18, "forms that DFT began to relax": 10}, "other_forms": [{"form": "[In(C₃H₄N₂)₂(H₂O)₅]³⁺", "spin": "singlet", "shape": "pentagonal bipyramidal", "donors": {"ring N of C₃H₄N₂": 2, "H₂O": 5}, "the_ligands'_movable_protons_are_on": {"ring N": 2}, "free_energy_above_it_with_no_outer_waters_kJ_per_mol": {"ωB97M-V": 8.1, "PBE0-D3(BJ)": 14.5, "r²SCAN-D4": 7.4, "LC-ωPBE-D3(BJ)": 16.6}}], "B3LYP-D4_harmonic_wavenumbers_cm⁻¹": "71i 34 39 43 46 57 86 88 112 114 117 135 152 159 165 176 182 189 205 208 282 293 328 330 337 451 477 480 497 625 626 654 654 673 689 693 696 704 710 765 767 868 870 896 897 932 932 968 970 1076 1077 1102 1103 1140 1142 1210 1211 1286 1287 1372 1374 1462 1464 1546 1548 1582 1587 1587 1592 1601 1606 3277 3280 3289 3292 3297 3298 3585 3586 3726 3726 3728 3729 3800 3800 3801 3803", "B3LYP-D4_atoms_Å": "In 0.000 0.000 0.000; C 1.835 2.555 0.504; C 3.090 3.038 0.249; N 3.740 2.048 -0.456; C 2.910 1.008 -0.618; N 1.740 1.286 -0.043; H 1.005 3.015 1.035; H 3.569 3.980 0.501; H 3.167 0.089 -1.141; C -3.131 -2.925 0.693; C -1.951 -2.307 1.009; N -1.719 -1.315 0.071; C -2.732 -1.333 -0.795; N -3.597 -2.295 -0.441; H -3.671 -3.742 1.165; H -1.263 -2.497 1.828; H -2.854 -0.679 -1.655; O 0.307 -0.362 -2.202; O -1.393 1.713 -0.474; O -0.224 0.319 2.226; O 1.391 -1.739 0.385; H 4.698 2.090 -0.802; H -4.460 -2.517 -0.938; H -0.369 -0.899 -2.650; H 0.407 0.444 -2.739; H -0.969 2.568 -0.663; H -2.058 1.892 0.212; H 0.223 1.093 2.608; H -1.138 0.346 2.560; H 0.988 -2.624 0.356; H 1.870 -1.693 1.231", "forms_compared_with_outer_waters": {"about": "Each is from its own search, and as DFT left it. Their free energies are by ωB97M-V and the learned potential's vibrations, and are unsure by about 10 kJ/mol. ", "forms": [{"form": "[In(C₃H₄N₂)₂(H₂O)₄]³⁺", "spin": "singlet", "shape": "octahedral", "donors": {"ring N of C₃H₄N₂": 2, "H₂O": 4}, "the_ligands'_movable_protons_are_on": {"ring N": 2}, "free_energy_kJ_per_mol": 0}, {"form": "[In(C₃H₄N₂)₂(H₂O)₅]³⁺", "spin": "singlet", "shape": "pentagonal bipyramidal", "donors": {"ring N of C₃H₄N₂": 2, "H₂O": 5}, "the_ligands'_movable_protons_are_on": {"ring N": 2}, "free_energy_kJ_per_mol": 31}]}, "its_clusters_with_outer_waters": [{"hydrogen_bonds_given_to_the_outer_waters": 9, "hydrogen_bonds_taken_from_them": 0, "ωB97M-V_charge_on_them_e": 0.73, "B3LYP-D4_bonds_to_the_centre_Å": {"ring N of C₃H₄N₂": [2.192, 2.2], "H₂O": [2.204, 2.232, 2.234, 2.242]}, "ωB97M-V_chemical_potential_less_that_with_no_outer_waters_kJ_per_mol": -60.2}], "the_first_cluster's_B3LYP-D4_atoms_Å": "In 0.000 0.000 0.000; C 1.743 2.684 0.310; C 2.940 3.235 -0.064; N 3.565 2.284 -0.842; C 2.771 1.204 -0.930; N 1.654 1.418 -0.240; H 0.950 3.100 0.926; H 3.394 4.199 0.150; H 3.020 0.304 -1.486; C -3.127 -2.919 0.966; C -1.883 -2.369 1.154; N -1.693 -1.392 0.196; C -2.791 -1.354 -0.552; N -3.674 -2.262 -0.113; H -3.658 -3.703 1.499; H -1.128 -2.601 1.899; H -2.966 -0.692 -1.396; O 0.232 -0.601 -2.139; O -1.391 1.685 -0.288; O -0.024 0.342 2.205; O 1.497 -1.625 0.380; H 4.480 2.377 -1.283; H -4.600 -2.393 -0.548; H 0.412 -1.576 -2.165; H -0.557 -0.428 -2.722; H -1.519 2.022 -1.211; H -2.304 1.591 0.117; H 0.432 -0.416 2.651; H -0.961 0.352 2.566; H 1.330 -2.389 -0.226; H 1.466 -1.929 1.323; O -4.353 -1.224 -3.952; H -3.492 -0.760 -3.825; H -4.817 -0.710 -4.630; O -5.873 -1.790 -1.775; H -6.690 -2.220 -2.068; H -5.358 -1.581 -2.598; O -3.732 1.502 0.912; H -4.035 2.397 1.199; H -4.518 1.072 0.488; O -1.863 0.012 -3.723; H -1.544 0.003 -4.640; H -1.925 0.969 -3.484; O -5.998 0.475 -0.208; H -5.996 -0.340 -0.765; H -6.659 0.308 0.481; O -2.541 0.359 3.070; H -3.044 0.723 2.297; H -2.822 -0.567 3.136; O -0.278 -3.909 4.063; H -0.452 -4.594 3.397; H -1.159 -3.588 4.313; O 1.268 -1.912 3.046; H 2.071 -1.873 3.587; H 0.711 -2.637 3.429; O -4.559 3.980 1.774; H -4.018 4.298 2.514; H -4.477 4.673 1.099; O -1.841 2.595 -2.809; H -2.644 3.138 -2.871; H -1.133 3.143 -3.185; O 0.823 -3.209 -1.703; H 1.463 -3.718 -2.222; H 0.016 -3.779 -1.616; O -1.427 -4.694 -1.392; H -2.133 -4.370 -1.974; H -1.747 -4.503 -0.495"}], "run_times": ["a search by a learned potential (OrbMol-v2, with a cheap continuum), with single points by B3LYP-D4 in C-PCM water in PySCF, 3 runs (3 to 28 atoms): 18 to 539 s each on 8 vCPUs (AMD EPYC, Intel Xeon).", "relaxation of the likeliest forms by B3LYP-D4 in C-PCM water, in PySCF, 2 runs (28 atoms): 64 to 916 s each on 8 vCPUs (AMD EPYC).", "a search by a learned potential (OrbMol-v2, with a cheap continuum), with single points and forces by B3LYP-D4 in C-PCM water in PySCF, 2 runs (28 to 31 atoms): 517 to 722 s each on 8 vCPUs (AMD EPYC, Intel Xeon).", "relaxation of the likeliest forms by B3LYP-D4 in C-PCM water, in PySCF, 3 runs (31 to 34 atoms): 82 to 1,347 s each on 16 vCPUs (AMD EPYC, Intel Xeon).", "relaxation of the likeliest forms by B3LYP-D4 in C-PCM water, in PySCF, 2 runs (3 to 9 atoms): 17 to 33 s each on 4 vCPUs (AMD EPYC).", "vibrations by B3LYP-D4 in C-PCM water, in PySCF, 2 runs (3 to 9 atoms): 5 to 77 s each on 4 vCPUs (AMD EPYC).", "def2-TZVPD single points in PySCF, in four functionals in SMD water, and in ωB97M-V also in C-PCM and a vacuum, 6 runs (3 to 28 atoms): 11 to 1,515 s each on 4 vCPUs (AMD EPYC).", "def2-TZVPD single points in PySCF, in four functionals in SMD water, and in ωB97M-V also in C-PCM and a vacuum, 5 runs (31 to 34 atoms): 800 to 1,192 s each on 8 vCPUs (AMD EPYC).", "vibrations by B3LYP-D4 in C-PCM water, in PySCF, 4 runs (25 to 31 atoms): 804 to 1,619 s each on 16 vCPUs (AMD EPYC, Intel Xeon).", "a search of outer waters by a learned potential (OrbMol-v2, with a cheap continuum), 7 runs (45 to 70 atoms): 758 to 2,005 s each on 32 vCPUs (AMD EPYC).", "relaxation with outer waters by B3LYP-D4 in C-PCM water, in PySCF, 4 runs (45 to 61 atoms): 362 to 1,048 s each on 16 vCPUs (AMD EPYC, Intel Xeon).", "def2-TZVPD single points in PySCF, in three functionals in SMD water, 3 runs (61 to 67 atoms): 1,102 to 1,656 s each on 32 vCPUs (AMD EPYC, Intel Xeon).", "relaxation with outer waters by B3LYP-D4 in C-PCM water, in PySCF, 3 runs (67 to 70 atoms): 1,119 to 1,980 s each on 32 vCPUs (AMD EPYC).", "vibrations with outer waters by B3LYP-D4 in C-PCM water, in PySCF, 10 runs (45 to 67 atoms): 1,220 to 6,020 s each on 32 vCPUs (AMD EPYC, Intel Xeon).", "def2-TZVPD single points in PySCF, in three functionals in SMD water, 3 runs (45 atoms): 519 to 800 s each on 16 vCPUs (AMD EPYC, Intel Xeon).", "a search by a learned potential (OrbMol-v2, with a cheap continuum), with single points by B3LYP-D4 in C-PCM water in PySCF (34 atoms): 408 s on 16 vCPUs (Intel Xeon).", "a search by a learned potential (OrbMol-v2, with a cheap continuum), with single points and forces by B3LYP-D4 in C-PCM water in PySCF, 2 runs (34 atoms): 817 to 1,103 s each on 16 vCPUs (AMD EPYC).", "vibrations by B3LYP-D4 in C-PCM water, in PySCF (34 atoms): 889 s on 32 vCPUs (AMD EPYC).", "def2-TZVPD single points in PySCF, in three functionals in SMD water (70 atoms): 1,151 s on 60 vCPUs (Intel Xeon)."]}